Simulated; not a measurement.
{"formula": "CsRbNbF6", "space_group": "P-31c", "property": "electric field gradients and quadrupole couplings", "method": {"name": "r²SCAN", "program": "dft", "known_error": "In our tests on 74 crystals, none a known magnet or with a U, 83 quadrupole couplings lay typically 10% from the measured ones, but small ones can be far off, and in four salts with nearly degenerate d orbitals Fe's Mössbauer splittings were mostly 1.6 to 3 times too large."}, "notes": ["The gradients are for atoms at rest. Vzz is the tensor's principal value of largest size. A coupling is the size of eQVzz/h, for the isotope's tabulated quadrupole moment Q (Stone, IAEA, INDC(NDS)-0833, 2021).", "The gradients are those of the magnetic state, whose order, uneven filling of the orbitals or slight distortion can give a site a gradient or an asymmetry that the structure's symmetry forbids. Where it makes a site's atoms differ, the largest is given. An NQR line leaves out the hyperfine field of that order, which would split it.", "The remaining notes are on the crystal's structure and ground state.", "r²SCAN can choose the wrong magnetic order, or give one to a crystal that really has none."], "caution": "The crystal's structure or ground state is in some doubt; see the notes after the results.", "structure": {"cell": {"a": 6.942, "c": 9.108}, "sites": [["Cs", "2b", 0, 0, 0], ["Rb", "2c", "1/3", "2/3", 0.25], ["Nb", "2d", "2/3", "1/3", 0.25], ["F", "12i", 0.0871, 0.4223, 0.6376]], "relaxed_in": "r²SCAN", "starting_structure": "a calculated one from the Alexandria database"}, "values": {"sites": {"Cs": {"Vzz_1e21_V_per_m2": 11.9, "asymmetry": 0.0, "isotope": "133Cs", "quadrupole_coupling_size_MHz": 0.987, "highest_NQR_line_MHz": 0.212}, "Rb": {"Vzz_1e21_V_per_m2": 4.17, "asymmetry": 0.0, "isotope": "87Rb", "quadrupole_coupling_size_MHz": 13.5, "highest_NQR_line_MHz": 6.74}, "Nb": {"Vzz_1e21_V_per_m2": -9.59, "asymmetry": 0.0, "Vzz_axis": "along c", "isotope": "93Nb", "quadrupole_coupling_size_MHz": 74.2, "highest_NQR_line_MHz": 12.4}, "F": {"Vzz_1e21_V_per_m2": 4.53, "asymmetry": 0.52}}}, "ground_state": {"method": "r²SCAN", "program": "dft", "energy_above_hull_meV_per_atom": 41, "magnetic_order": "ferromagnetic", "kind_of_order_is_decided_in_this_method": false}, "notes_on_the_results": {"notes": ["By Löwdin's projections, Nb's d orbitals hold 2.91 electrons, and dxy + dx²−y² − (dxz + dyz)/2 − dz² is −0.63, with z along the axis of Vzz. These counts move charge from anions to cations, so they compare only between sites with like neighbours, and to about 0.03 electron. A positive imbalance makes Vzz more positive, but uneven p orbitals, which aren't counted, often outweigh it.", "The remaining notes are on the crystal's structure and ground state.", "The magnetic order is undecided, since the lowest states are too close to rank with confidence.", "Without a U, the gap in r²SCAN of a compound with moments on an open d shell can be several times too narrow."]}, "run_times": {"this_property": ["r²SCAN single point with electric field gradients (18 atoms, 108 k-points, spin-polarised): 9 s on 16 vCPUs (AMD EPYC).", "r²SCAN single point (18 atoms, 108 k-points, spin-polarised): 10 s on 16 vCPUs (AMD EPYC).", "Together these used 5.1 vCPU-minutes."]}}